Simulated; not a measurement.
{"fragment": "PH3", "formula": "PH3", "face": "θ-CuAl₂(001)", "about": "Part of a network of reactions for the thermal atomic layer deposition of CuAl2 on itself. The slab was cut from the crystal at rev-vdW-DF2's lattice (a = 6.044, c = 4.870 Å), and is 7.1 Å thick, with its lowest 55% of atoms held and Al outermost. In rev-vdW-DF2 it had the lowest surface energy of 29 endings of 9 low-index faces that aren't polar, each in its smallest cell, at chemical potentials midway between those of the film's equilibria with its two neighbouring solids. In rev-vdW-DF2's tests of this slab with Cl, CO and an adatom, a finer k-mesh than the energies' moved an energy of adsorption by up to 0.07 eV (5.8%), a wider cell (where the site was the same) by 0.02 eV (1.8%), and more held layers by 0.10 eV (8.0%), where the percentages are of those energies' mean size. The film is taken to be this form of the crystal, though it may grow in another, or be amorphous.", "method": "Plane-wave PAW DFT. rev-vdW-DF2 made the structures and vibrations, from starts that learned potentials proposed, and r²SCAN+rVV10, optB88-vdW and RPBE are single points on those structures. optB88-vdW is close kin to rev-vdW-DF2, so their agreement shows little, and RPBE has no dispersion, so it binds large fragments too weakly. A star marks what is adsorbed. Each fragment is alone in its cell on a clean face, where a film that grows is crowded and rough. Energies are electronic, with no zero-point energy unless they say so. The slab is Al64Cu24, with its lowest 48 atoms held, in a cell of 1.46 nm² by 25 Å, with a dipole correction. Its k-mesh is 3×3 for structures and 3×3 for energies, which are extrapolated from a Gaussian smearing of 0.2 eV. Each energy had a search for lower electronic states. rev-vdW-DF2's also tested for a magnet, and the other methods have spin only where it found one. Free molecules and solids were relaxed in rev-vdW-DF2 too, in cells and meshes of their own, and each method has one cutoff for them and the slab. Atoms count as bonded within 1.22 times the sum of their covalent radii plus 0.1 Å, and hollows of different stacking aren't told apart. Wavenumbers are with the slab held still, so by the reduced mass the stretch of a bond to one of its atoms is too low, by up to about half where that atom is much the lighter.", "search": "The learned potential PET-MAD relaxed 32 starts, which were made by docking it at random sites. It then tried 16 changes to the lowest. Another learned potential relaxed 96 more starts. DFT relaxed 3 of the proposed structures.", "known_errors": ["Against 9 binding energies of H, O and small molecules on Ru, Rh and Ir, derived from measurements, the mean absolute error was 0.33 eV (29% of the mean size) in rev-vdW-DF2, 0.49 (43%) in r²SCAN+rVV10, 0.33 (29%) in optB88-vdW and 0.29 (25%) in RPBE. In rev-vdW-DF2, all of them were too strong. RPBE's error is mostly that of NH₃ and two alkanes, which it binds too weakly or not at all. In rev-vdW-DF2, 7 differences between them of over 0.2 eV (0.61 on average) were 25% off, and 100% had the right sign. So rev-vdW-DF2 missed our pass mark (0.2 eV and 25%, with differences under 50% off and 85% right in sign). Trends between faces are barely tested. No measured case had a halogen, a precursor or a large ligand, or was on Mo or a compound.", "A random 75 early fragments were searched again, about three times as hard and from another seed. In rev-vdW-DF2 that found a state over 0.1 eV lower (3% of a mean formation energy) in 6 of them, by at most 0.8 eV. The larger ones among them had had about 50 to 65 starts on PET-MAD, where later ones have 112."], "first_starts_that_became_something_else_on_PET-MAD": {"PH2* + H*": 3}, "adsorption_energy_eV": {"reaction": "PH3(g) → PH3*", "rev-vdW-DF2": -0.52, "r²SCAN+rVV10": -0.59, "optB88-vdW": -0.53, "RPBE": -0.17, "range": "0.42 eV, 93% of their mean size (0.07 eV without RPBE)", "signs": "agree"}, "desorption": {"about": "Whole, by detailed balance with an ideal gas, assuming that every collision sticks with no barrier, on 15 sites a nm². It may react sooner. The adsorbate's atoms vibrate harmonically on a rigid slab, with imaginary modes and those under 50 cm⁻¹ raised to that, which understates the entropy of what is loosely bound.", "°C": [200, 300, 400], "rev-vdW-DF2_zero_point_change_on_adsorbing_eV": 0.06, "free_energy_of_adsorption_at_10_Pa_eV": {"rev-vdW-DF2": [0.58, 0.79, 1.0], "r²SCAN+rVV10": [0.51, 0.72, 0.93], "optB88-vdW": [0.57, 0.78, 0.99]}, "log10_rate_constant_per_s": {"rev-vdW-DF2": [10.3, 11.0, 11.5], "r²SCAN+rVV10": [9.6, 10.4, 11.0], "optB88-vdW": [10.2, 11.0, 11.5], "range": [0.7, 0.6, 0.5]}, "unbound_at_this_structure_or_too_weakly_bound_for_a_rate_in": ["RPBE"]}, "in_rev-vdW-DF2": {"bonded": "P to 1 Al", "bonds_to_the_slab_Å": {"P1–Al(s)": [2.54]}, "own_bonds_Å": {"P1–H2": 1.43, "P1–H3": 1.42, "P1–H4": 1.42}, "bader_charge_e": -0.13, "bader_charges_e": {"P1": 1.2, "H2": -0.45, "H3": -0.44, "H4": -0.44}, "work_function_eV": {"clean": 4.06, "with_it": 3.64}, "largest_move_of_a_slab_atom_Å": 0.15, "wavenumbers_cm-1": "46 70 102 153 317 367 947 1043 1056 2299 2326 2342", "structure_Å": "P1 0.00 0.00 2.56; H2 0.75 0.79 3.49; H3 -1.29 0.20 3.14; H4 0.28 -1.28 3.12; Al(s) 0.47 0.49 0.11"}, "run_times": ["a search for a fragment's poses with the learned potential PET-MAD (92 atoms): 137 s on 16 vCPUs (AMD EPYC).", "relaxations with a learned potential, and not DFT (92 atoms): 9 s on one shared H100.", "rev-vdW-DF2 relaxation of a slab, 4 runs (88 to 92 atoms): 45 to 291 s each on 16 vCPUs (AMD EPYC).", "rev-vdW-DF2 single point on a slab, with a search for lower electronic states, 3 runs (88 to 92 atoms): 29 to 324 s each on 16 vCPUs (AMD EPYC).", "r²SCAN+rVV10 single point on a slab, with a search for lower electronic states, 2 runs (88 to 92 atoms): 112 to 211 s each on 16 vCPUs (AMD EPYC).", "optB88-vdW single point on a slab, with a search for lower electronic states, 2 runs (88 to 92 atoms): 32 to 43 s each on 16 vCPUs (AMD EPYC).", "RPBE single point on a slab, with a search for lower electronic states, 2 runs (88 to 92 atoms): 34 to 47 s each on 16 vCPUs (AMD EPYC).", "rev-vdW-DF2 force constants of an adsorbate by finite differences in the DFT code (92 atoms): 589 s on 16 vCPUs (AMD EPYC)."]}